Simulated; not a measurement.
{"formula": "La2SnS5", "space_group": "Pbam", "property": "self-trapping of a carrier as a small polaron", "of": {"carrier": "hole"}, "method": {"name": "r²SCAN supercell at one k-point, searched from several distortions in PBEsol, with the carrier's self-interaction avoided by taking its energy from an orbital of the distorted, neutral cell and its forces from a run with a twentieth of it", "program": "VASP 6.6.1, with our DFT code for the permittivities", "known_error": "In 34 cases in oxides and halides, of which only three were free holes, it agreed with measurement on whether a carrier traps itself."}, "notes": ["A starting distortion around a single atom was calculated for S, and for no other element.", "Only a few of the crystal's bonds and sites were distorted, so a trap elsewhere isn't ruled out.", "The values leave out spin–orbit coupling."], "caution": "The crystal's structure or ground state is in some doubt; see the notes after the results.", "values": {"trapping_energy_eV": 0.0}, "structure": {"cell": {"a": 7.978, "b": 11.352, "c": 4.024}, "sites": [["La", "4g", 0.0742, 0.3312, 0], ["Sn", "2b", 0, 0, 0.5], ["S", "2d", 0, 0.5, 0.5], ["S", "4g", 0.1867, 0.0697, 0], ["S", "4h", 0.1431, 0.7987, 0.5]], "relaxed_in": "r²SCAN", "starting_structure": "a calculated one from the Materials Project"}, "ground_state": {"method": "r²SCAN", "program": "our DFT code", "energy_above_hull_meV_per_atom": 0, "magnetic_order": "none"}, "notes_on_the_results": {"notes": ["The supercell has 64 atoms, and its images lie 11.3 Å apart. In that cell, at one mean-value k-point, away from Γ, VASP relaxed five starting distortions with PBEsol, in which none bound the hole, and then the likeliest of them with r²SCAN. In r²SCAN, at that k-point, the undistorted cell's highest filled orbital is 94% on S, counting only what lies within spheres about the atoms.", "No self-trapped hole was found. From the likeliest starting structure it spread too far to count as localised in both functionals, even when the forces that it exerts on the atoms were artificially increased. So the trapping energy is given as 0. A large polaron, wider than the cell, isn't ruled out.", "The remaining notes are on the crystal's structure and ground state.", "In r²SCAN, a gap as narrow as this crystal's is often half the real one, or less."]}, "run_times": {"this_property": ["Our DFT code, r²SCAN single point (16 atoms, 24 k-points): 13 s on 4 vCPUs (AMD EPYC).", "Our DFT code, r²SCAN DFPT permittivity and Born charges with their ground state (16 atoms, 30 k-points): 2.5 min on 16 vCPUs (AMD EPYC).", "Our DFT code, r²SCAN DFPT Γ-point phonons with their ground state (16 atoms, 30 k-points): 21 min on 16 vCPUs (AMD EPYC).", "pydefect, finite-size charge corrections, 2 runs: 3 s each on 4 vCPUs (AMD EPYC)."]}}